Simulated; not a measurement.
{"formula": "CoAl3", "space_group": "Pnma", "property": "surface energy and work function", "of": {"face": "(0 0 1)", "termination": "CoAl3, with CoAl3 at 0.70 Å beneath it as cut"}, "method": {"name": "r²SCAN on a slab", "program": "dft"}, "notes": ["The cut breaks 31.9 Al–Al (2.69 to 3.05 Å) and 15.9 Co–Al (2.42 to 2.52 Å) bonds per nm², for the two new faces together.", "The slab is bare and stoichiometric. A learned potential (PET-OMat) chose its cut and starting positions, from which r²SCAN relaxed it.", "The remaining notes are on the crystal's structure and ground state.", "r²SCAN puts the magnetic metals Cr, Fe and Co too low in energy beside many of their compounds, so one that has been made can seem unstable, most of all where that element is among its competing phases."], "caution": "Some of these results are doubtful; see the notes after them.", "values": {"surface_energy_J_per_m2": null, "work_function_eV": null}, "structure": {"cell": {"a": 6.827, "b": 7.348, "c": 4.475}, "sites": [["Co", "4c", 0.136, 0.25, 0.0609], ["Al", "4c", 0.4834, 0.25, 0.9269], ["Al", "8d", 0.1682, 0.5675, 0.9097]], "relaxed_in": "r²SCAN", "starting_structure": "a calculated one from the Alexandria database", "slab": {"atoms": 48, "thickness_A": 13.4, "surface_cell": {"a": 6.83, "b": 7.35, "gamma": 90.0}}}, "ground_state": {"method": "r²SCAN", "program": "dft", "energy_above_hull_meV_per_atom": 16, "magnetic_order": "none"}, "notes_on_the_results": {"notes": ["More than 3.5 Å below the face, neighbouring atoms move 0.8 Å against each other as the slab relaxes, so it may no longer be a piece of this crystal. So its figures are unreliable, and none is given as a value.", "The remaining notes are on the crystal's structure and ground state.", "The crystal lies 16 meV per atom above another structure of this formula, one built by analogy with a form of IrAl₃, in space group P6_3/mmc."], "on_the_method": {"known_error": "None applies, since it gives no value."}}, "run_times": {"this_property": ["The learned potential PET-OMat, first guess at the structure, which DFT may not use (16 atoms): 14 s on 4 vCPUs (AMD EPYC).", "The learned potential PET-OMat, screening and relaxations of candidate slabs, 4 runs (at most 112 atoms): from 36 s (1 face) to 4.3 min (13 faces) on 16 vCPUs, summing to 7.5 min.", "r²SCAN relaxation in a fixed cell, 3 runs (cell with vacuum): from 21 s (32 atoms, 45 k-points, 5 steps) to 56 s (48 atoms, 30 k-points, 7 steps) on 16 vCPUs (AMD EPYC), summing to 99 s.", "r²SCAN single point, 6 runs: from 17 s (16 atoms, 1,040 k-points) to 53 s (48 atoms, 64 k-points, cell with vacuum) on 16 vCPUs (AMD EPYC), summing to 2.6 min.", "Together these used 3.2 vCPU-hours.", "These runs were for 3 cuts of its faces together."]}}